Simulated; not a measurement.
{"formula": "TlCu(CO3)(OH)", "space_group": "P6_3/m", "property": "band gap", "method": {"name": "HSE06, without phonons or spin–orbit coupling, but for the values that name the coupling", "program": "dft", "known_error": "In our tests on nine magnetic oxides of copper, HSE06's gap was always wider than the measured one, by 1.4 eV on average."}, "notes": ["The least direct gap is taken within one spin.", "Excitations within a partly filled d shell can absorb light far below this gap.", "That is with the moments along c, and is only an estimate, since a magnet's band edges may be other states in the two methods.", "The remaining notes are on the crystal's structure and ground state.", "r²SCAN binds monovalent Cu in oxides too weakly against divalent Cu and the metal, by about 0.1 eV for each Cu atom in our test against measurement. So it makes Cu₂O unstable against CuO and Cu, though the real one is stable.", "r²SCAN+rVV10 can choose the wrong magnetic order, or give one to a crystal that really has none."], "caution": "The crystal's structure or ground state is in some doubt; see the notes after the results.", "structure": {"cell": {"a": 10.808, "c": 6.025}, "sites": [["Tl", "6h", 0.1319, 0.2789, 0.25], ["Cu", "6g", 0.5, 0, 0], ["H", "6h", 0.1972, 0.5989, 0.25], ["C", "6h", 0.4296, 0.1948, 0.25], ["O", "6h", 0.1125, 0.5057, 0.25], ["O", "6h", 0.3892, 0.2866, 0.25], ["O", "12i", 0.147, 0.6986, 0.5631]], "relaxed_in": "r²SCAN+rVV10", "starting_structure": "a calculated one from the Materials Project"}, "values": {"band_gap_eV": 3.91, "gap_type": "between opposite spins", "valence_top_at": "Γ", "conduction_bottom_at": "H", "least_direct_gap_eV": 4.29, "least_direct_gap_at": "K", "band_gap_with_spin_orbit_eV": 3.89, "sizes_of_the_largest_moments_within_atomic_spheres_μB": {"Cu": 0.77}}, "ground_state": {"method": "r²SCAN+rVV10", "program": "dft", "energy_above_hull_meV_per_atom": 14, "band_gap_eV": 1.54, "band_gap_with_spin_orbit_eV": 1.52, "magnetic_order": "ferromagnetic", "kind_of_order_is_decided_in_this_method": false}, "notes_on_the_results": {"notes": ["The valence top is in the majority spin, and the conduction bottom in the other.", "The gap with spin–orbit coupling is HSE06's, less the 0.02 eV that the coupling takes from the gap in r²SCAN+rVV10 on this structure.", "The remaining notes are on the crystal's structure and ground state.", "The magnetic order is undecided, since the lowest states are too close to rank with confidence."]}, "run_times": {"this_property": ["HSE06 single point with band energies (48 atoms, 16 k-points, bands at 3 k-points, spin-polarised): 81 s on 32 vCPUs (AMD EPYC)."]}}